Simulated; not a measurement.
{"formula": "ErCl3", "space_group": "C2/m", "property": "relaxed structure and ground state", "method": {"name": "r²SCAN+D4", "program": "our DFT code", "in_general": "The crystal is relaxed with density functional theory in our DFT code, a plane-wave PAW code, using r²SCAN+D4, with spin. That is r²SCAN, a meta-GGA functional, with the D4 correction for dispersion forces. DFT starts from a learned potential's guess (PET-MAD or PET-OMat) where that lies near the starting structure, and from the starting structure too where the guess goes far. A few collinear magnetic orders are tried wherever a moment survives, and the relaxation keeps the starting symmetry unless such an order lowers it. All this is at 0 K, for perfectly ordered crystals, without zero-point energy, spin–orbit coupling or a Hubbard U. D4 adds an attraction between pairs of atoms, whose strength goes by their elements, their numbers of neighbours and their estimated charges, and a term for triples. For many elements the pairs' strength can change abruptly with the number of neighbours, which put steps of up to 40 meV per atom in the energies of their measured crystals as we scaled the cells. Such steps turned up with Be, Na, Mg, K, Ca, Cr, Mn, Fe, Co, Ni, Rb, Sr, Tc, Ru, Pd, In, Sn, Cs, Ba, Eu, Re, Os, Tl and Pb, though seldom with some of them. Smaller ones, of up to about 7 meV per atom, also turned up with some of the other elements, most often Mo and W.", "caveats": ["Holding 4f in the core leaves false steps in formation energy. Beyond La's own error against measurement, our sesquioxides in plain r²SCAN are bound too weakly by 0.4 eV for each Pr, 0.25 for Nd and 0.1 for Sm, and too strongly by up to 0.1 for Tb to Er and 0.2 for Tm.", "The steps are smaller in alloys. The energy above competing phases mostly cancels these steps. A frozen 4f shell overstates the lanthanides' contraction. In our r²SCAN tests against measured cells, insulators' volumes were typically 2% too large with Pr or Nd and 1 to 2% too small with Dy to Tm, against 0.5% too large with Y, La or Lu.", "Our PAW files hold the 4f electrons of Er in the core, as those of a trivalent ion, so its 4f moments and levels are left out unless a method treats that shell by name."]}, "notes": ["Er is calculated as trivalent, with its 4f electrons held in the core, so their moment and levels are left out. Its PAW file is pslibrary's, regenerated by Quantum ESPRESSO 7.5's atomic code with an added f projector that was set by agreement with VASP.", "Holding 4f in the core leaves false steps in formation energy. Beyond La's own error against measurement, our sesquioxides in plain r²SCAN are bound too weakly by 0.4 eV for each Pr, 0.25 for Nd and 0.1 for Sm, and too strongly by up to 0.1 for Tb to Er and 0.2 for Tm. Gd's and Lu's, with 4f in the valence, are 0.15 and 0.2 too weak on that scale. The steps are smaller in alloys. The energy above competing phases mostly cancels these steps. A frozen 4f shell overstates the lanthanides' contraction. In our r²SCAN tests against measured cells, insulators' volumes were typically 2% too large with Pr or Nd and 1 to 2% too small with Dy to Tm, against 0.5% too large with Y, La or Lu."], "values": {"volume_Å3_per_atom": 29.91, "density_g_per_cm3": 3.8, "band_gap_eV": 5.34, "least_direct_gap_eV": 5.42, "magnetic_order_without_4f_moments": "none"}, "structure": {"cell": {"a": 6.784, "b": 11.712, "c": 6.422, "beta": 110.33}, "sites": [["Er", "4g", 0, 0.1664, 0], ["Cl", "4i", 0.215, 0, 0.2465], ["Cl", "8j", 0.2408, 0.18, 0.7594]], "relaxed_in": "r²SCAN+D4", "starting_structure": "a measured one from the Crystallography Open Database", "before_relaxation": {"space_group": "C2/m", "cell": {"a": 6.804, "b": 11.746, "c": 6.319, "beta": 110.85}, "sites": [["Er", "4g", 0, 0.1662, 0], ["Cl", "4i", 0.2199, 0, 0.2475], ["Cl", "8j", 0.2411, 0.1776, 0.7537]]}}, "measured": ["Measured at an unlisted temperature: a = 6.804 Å, b = 11.746 Å, c = 6.319 Å and β = 110.85° (European Physical Journal B, 2000; COD 6000034). The relaxed volume is 1.4% larger. In the measured cell, the relaxed fractional coordinates put every atom within 0.05 Å of its measured place."], "notes_on_the_results": {"notes": ["Relaxed ErCl₃: space group C2/m, 8 atoms in the primitive cell, 29.91 Å³ per atom, 3.80 g/cm³", "Neighbours: Er has 6 Cl at 2.61 Å [ErCl₆ octahedron, angles 83 to 94°]. Cl1 has 2 Er at 2.61 Å (96° apart). Cl2 has 2 Er at 2.61 Å (97° apart). The shortest Er–Er distance is 3.90 Å.", "The strongest bonds, judged by their lengths, form layers, and the shortest contact between those is Cl–Cl at 3.75 Å.", "DFT ends in this structure both from the starting structure and from a learned potential's guess.", "Formation energy: −2.684 eV per atom, from hcp Er (space group P6_3/mmc; taken without spin, though weak 5d moments would lower it by about 20 meV per atom) and Cl₂ molecules.", "Magnetism: no moments survive from a start with parallel spins. Er's 4f moment is left out, since its 4f electrons are held in the core.", "Band gap (r²SCAN+D4): 5.34 eV, indirect, from Γ to the zone-boundary point k = (0, 1, 0). The least direct gap is 5.42 eV, at the zone-boundary point k = (0, 1, 0). Here k is in the reciprocal axes of the conventional cell."]}, "run_times": {"this_calculation": ["Our DFT code, r²SCAN+D4 single point, 2 runs (8 atoms, spin-polarised): 6 s (36 k-points) and 10 s (32 k-points) on 4 vCPUs.", "Our DFT code, r²SCAN+D4 relaxation, 4 runs (8 atoms): from 5 s (36 k-points, 2 steps) to 9 s (32 k-points, 7 steps) on 4 vCPUs (AMD EPYC), summing to 26 s.", "Our DFT code, r²SCAN+D4 relaxation (8 atoms, 180 k-points, 2 steps): 5 s on 16 vCPUs (AMD EPYC).", "Our DFT code, r²SCAN+D4 single point with band energies, 2 runs (8 atoms, 36 k-points): 4 s (bands at 11 k-points) and 9 s (bands at 97 k-points) on 4 vCPUs (AMD EPYC).", "Together these used 5.0 vCPU-minutes."]}}